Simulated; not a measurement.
{"formula": "Al2MoO6", "space_group": "P4_2/mnm", "property": "lattice thermal conductivity", "of": {"temperature_K": 600}, "method": {"name": "the phonons' Boltzmann equation with three-phonon, four-phonon and isotope scattering, and wave-like tunnelling between branches, on forces from r²SCAN", "program": "The DFT code, phono3py 4.13 and FourPhonon 1.3, with our own scripts for the force constants", "known_error": "In our test of r²SCAN near 300 K on 7 crystals with such strongly damped phonons, it was typically a factor of 1.4 from the measured value, and mostly too low."}, "notes": ["The crystal is taken as perfectly ordered, and any mixing of its elements on one kind of site, as in a solid solution, would usually lower the conductivity, and greatly if their masses differ widely.", "The conductivity is a mean over directions, for the perfect lattice as it is at 0 K, whether or not that survives to this temperature.", "The force constants were fitted to the forces in 66 randomly displaced supercells, with Born charges found by perturbation theory with r²SCAN.", "The strongest bonds set the cubic forces' share, which says little of a loosely held atom.", "The carriers' medians are weighted by the heat that each mode carries, and that of the free path needn't be the product of the other two. These medians follow whichever modes still carry the heat, so more scattering can raise them.", "Branches are counted from the lowest at each wavevector.", "The phonons' mesh has 405 wavevectors, and a listed mode's share of the heat is that of all its equivalent wavevectors together. The modes nearest Γ also stand for the longer waves that the mesh misses, so their shares, and those of the lowest frequencies, depend on the mesh.", "Tunnelling between branches is in the conductivity, and is left out of the shares of the heat and of the medians.", "The grains' walls are taken to scatter every phonon. The values by axis within one grain have the bulk crystal's tunnelling.", "An element's sites are numbered in the order in which the structure lists them.", "Wavevectors q are in the reciprocal axes of the conventional cell.", "The remaining notes are on the crystal's structure and ground state.", "The gap in r²SCAN is typically 20 to 30% too narrow, by our tests."], "caution": "Some of these results are doubtful; see the notes after them.", "structure": {"cell": {"a": 4.487, "c": 8.572}, "sites": [["Al", "4e", 0, 0, 0.336], ["Mo", "2a", 0, 0, 0], ["O", "4f", 0.305, 0.305, 0], ["O", "8j", 0.3019, 0.3019, 0.3338]], "relaxed_in": "r²SCAN", "starting_structure": "a calculated one from the Alexandria database"}, "values": {"conductivity_W_per_m_K": 5.5, "conductivity_by_axis_W_per_m_K": {"a": 5.8, "b": 5.8, "c": 4.9}, "isotopically_pure_conductivity_W_per_m_K": 5.5, "conductivity_in_100_nm_grains_W_per_m_K": 4.6, "conductivity_by_axis_within_one_100_nm_grain_W_per_m_K": {"a": 4.8, "b": 4.8, "c": 4.1}, "frequency_below_which_heat_is_carried_in_100_nm_grains_cm-1": {"50%": 130, "90%": 356}, "percent_of_heat_by_the_lowest_three_branches_in_100_nm_grains": 54, "lattice_thermal_diffusivity_mm2_per_s": 1.4, "isochoric_heat_capacity_MJ_per_m3_K": 3.88, "heat_carriers": {"median_free_path_nm": 10, "median_speed_km_per_s": 4.4, "median_lifetime_ps": 1.9, "percent_of_heat_capacity_that_carries_half_the_heat": 0.77}, "frequency_below_which_heat_is_carried_cm-1": {"50%": 111, "90%": 331}, "percent_of_heat_by_frequency_cm-1": {"0 to 50": 12, "50 to 100": 33, "100 to 150": 21, "150 to 200": 12, "200 to 250": 6, "250 to 300": 3, "300 to 350": 4, "350 to 400": 3, "400 to 450": 2, "over 450": 4}, "percent_of_heat_by_branch": {"1": 29, "2": 16, "3": 16, "4": 6, "5": 9, "6": 3, "7 to 54": 20}, "modes_that_carry_the_most_heat": [{"branch": 1, "at": "q = (1/9, 1/9, 0)", "equivalent_wavevectors": 4, "frequency_cm-1": 44, "speed_km_per_s": 3.7, "lifetime_ps": 52, "percent_of_heat": 6.4}, {"branch": 3, "at": "q = (0, 0, 1/5)", "equivalent_wavevectors": 2, "frequency_cm-1": 81, "speed_km_per_s": 10, "lifetime_ps": 9.9, "percent_of_heat": 4.9}, {"branch": 3, "at": "q = (1/9, 0, 0)", "equivalent_wavevectors": 4, "frequency_cm-1": 67, "speed_km_per_s": 8.0, "lifetime_ps": 7.1, "percent_of_heat": 4.7}, {"branch": 1, "at": "q = (1/9, 0, 1/5)", "equivalent_wavevectors": 8, "frequency_cm-1": 59, "speed_km_per_s": 5.0, "lifetime_ps": 9.9, "percent_of_heat": 4.3}, {"branch": 1, "at": "q = (1/9, 0, 0)", "equivalent_wavevectors": 4, "frequency_cm-1": 45, "speed_km_per_s": 5.2, "lifetime_ps": 12, "percent_of_heat": 3.4}, {"branch": 1, "at": "q = (2/9, 1/9, 0)", "equivalent_wavevectors": 8, "frequency_cm-1": 86, "speed_km_per_s": 6.7, "lifetime_ps": 4.4, "percent_of_heat": 2.6}, {"branch": 1, "at": "q = (2/9, 1/9, 1/5)", "equivalent_wavevectors": 16, "frequency_cm-1": 90, "speed_km_per_s": 5.0, "lifetime_ps": 4.0, "percent_of_heat": 2.6}, {"branch": 2, "at": "q = (1/9, 0, 0)", "equivalent_wavevectors": 4, "frequency_cm-1": 57, "speed_km_per_s": 6.7, "lifetime_ps": 5.1, "percent_of_heat": 2.4}], "heat_capacity_weighted_anharmonic_linewidth_percent_of_frequency": 5.0, "cubic_forces_at_classical_thermal_displacements_percent_of_harmonic": 19, "four_phonon_percent_of_heat_carrying_phonons_scattering": 10, "tunnelling_percent_of_conductivity": 21}, "ground_state": {"method": "r²SCAN", "program": "dft", "energy_above_hull_meV_per_atom": 60, "magnetic_order": "none"}, "notes_on_the_results": {"notes": ["The conductivity would be 9% higher without four-phonon scattering, and unchanged in the relaxation-time approximation.", "Our own correction for the longest sound waves, which phono3py's mesh samples poorly, gives 12% of the conductivity.", "Tunnelling isn't calculated again for the mean values without four-phonon scattering, with one isotope of each element and in grains, but is held at 1.1 W/(m K).", "By the fitted force constants, the lowest optical mode at Γ is 93 cm⁻¹, moving the atoms mostly perpendicular to c, with 71% of its kinetic energy on Mo and 23% on Al; and the lowest mode of the waves that double the cell, at Z, is 77 cm⁻¹, moving the atoms mostly perpendicular to c, with 60% of its kinetic energy on Mo, 20% on Al and 20% on O (13% on O2).", "At 600 K its phonons are strongly damped. Heat then also shifts their frequencies, which is left out, and can change the value by a third or more.", "A separate calculation of its harmonic spectrum, by frozen waves, found no imaginary mode at its own wavevectors."]}, "run_times": {"this_property": ["Drawing of randomly displaced supercells: 3 s on 4 vCPUs (AMD EPYC).", "r²SCAN single point, 70 runs: from 7 s (72 atoms, 2×2×2 k-mesh) to 47 s (90 atoms, 3×3×3 k-mesh) on 16 vCPUs (AMD EPYC), summing to 17 min.", "r²SCAN DFPT permittivity and Born charges with their ground state (18 atoms, 128 k-points, further k-points of its own for the field's response): 22 s on 16 vCPUs (AMD EPYC).", "phono3py and FourPhonon, phonon Boltzmann transport with three-phonon scattering and randomly sampled four-phonon processes, after a fit of force constants to given forces (18 atoms, 405 three-phonon q-points): 2.8 min on 16 vCPUs (Intel Xeon).", "Together these used 5.5 vCPU-hours."]}}